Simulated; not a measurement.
{"material": "amorphous Sc₀.₉B₀.₁O₁.₅ on 4H-SiC", "family": "amorphous insulators on GaN and silicon carbide", "design": {"channel": "4H-SiC", "host": "Sc", "guest": "B", "share": 0.1, "nitrogen": 0}, "what": "one periodic stack of amorphous Sc₀.₉B₀.₁O₁.₅ and 4H-SiC(0001), with two interfaces", "formula": "Sc36B4C120H24O72Si120", "method": "Quenched from the melt with the learned potential PET-MAD, and partly relaxed in r²SCAN with the channel's inner planes held. The barriers use this stack's line-up, HSE06 edges for the channel, and dielectric-dependent PBE0 edges for the vibrating glass. The channel is two mirrored halves, whose backs are capped with hydrogen and face each other across a gap.", "check_against_measurements": {"summary": "Barriers for holes were compared with 18 photoemission values from three groups, mostly of simple oxides on GaN. A change of insulator within one group's values was 0.63 eV off, against 1.03 eV for predicting no change, but among the metal oxides alone it was hardly better than predicting no change. Barriers for electrons failed the same check (1.6 eV off, no better than no change), and oxynitrides, the interface's own dipole and the other properties are unchecked.", "properties": {"barrier for holes": {"bar": "missed, with an error in a change of 0.63 eV, where 0.5 was allowed and predicting no change gives 1.03", "least_change_taken_as_resolved": "0.65 eV"}}, "failed": {"barrier for electrons": "an error in a change of 1.63 eV, against a bar of 0.50 and 1.60 for predicting no change"}}, "known_limit": "Against 12 measured cases on GaN and SiC, ten of this method's conduction edges were within about 0.8 eV, as often high as low. MgO's was about 3 eV too low, and that of an oxide of Al and Ti 1.5 eV too high. So a change in the barrier for electrons between insulators was no better than predicting none.", "caveats": ["By our own rule, a cell is partly crystallised if its cations' strongest Bragg peak is over half a perfect crystal's. Glassy ones have 0.15 to 0.4 of it, and some lie between.", "The hybrid's gaps of these glasses can miss those of real films by about 2 eV either way. Silica's is 9.9 eV against a measured 8.9 (Afanas'ev and Stesmans, 2000), and MgO's barriers on GaN are 2.3 eV for holes and 0.1 for electrons, against a measured 1.2 and 2.8 (Supardan and colleagues, 2019)."], "quench_ps": 13.8, "partly_crystallised": false, "strongest_bragg_peak_of_the_cations": 0.303, "barriers_ev": {"electrons": 0.538, "holes": 2.375}, "r2scan_gap_at_one_k_point_ev": 2.067, "largest_force_left_ev_angstrom": 0.131, "structure_from_learned_potential": {"lattice_angstrom": [[9.228, 5.328, 0.0], [-9.228, 5.328, 0.0], [0.0, 0.0, 46.305]], "sites_fractional": [["Si", 0.9996, 0.4956, 0.5914], ["Si", 0.1599, 0.8276, 0.5926], ["Si", 0.9967, 0.9972, 0.5903], ["Si", 0.1609, 0.3282, 0.5924], ["Si", 0.3316, 0.6663, 0.5933], ["Si", 0.3315, 0.1675, 0.5917], ["Si", 0.498, 0.5011, 0.5914], ["Si", 0.6658, 0.8312, 0.592], ["Si", 0.496, 0.9972, 0.5927], ["Si", 0.6644, 0.3306, 0.5927], ["Si", 0.8316, 0.6641, 0.5916], ["Si", 0.8306, 0.1675, 0.5911], ["C", 0.1655, 0.6647, 0.5786], ["C", 0.3292, 0.9974, 0.5795], ["C", 0.1646, 0.1649, 0.5779], ["C", 0.3289, 0.4981, 0.5793], ["C", 0.4986, 0.8319, 0.579], ["C", 0.4995, 0.3337, 0.5786], ["C", 0.6658, 0.6656, 0.578], ["C", 0.8302, 0.9993, 0.5783], ["C", 0.6618, 0.164, 0.5785], ["C", 0.8316, 0.4968, 0.5789], ["C", 0.9971, 0.8303, 0.5778], ["C", 0.9983, 0.3306, 0.5775], ["Si", 0.1667, 0.6664, 0.5377], ["Si", 0.3325, 0.9994, 0.538], ["Si", 0.1665, 0.1667, 0.5373], ["Si", 0.3322, 0.4998, 0.5379], ["Si", 0.4996, 0.8331, 0.5379], ["Si", 0.5002, 0.3335, 0.5376], ["Si", 0.6667, 0.6667, 0.5374], ["Si", 0.8325, 0.9999, 0.5374], ["Si", 0.6655, 0.166, 0.5376], ["Si", 0.8327, 0.4992, 0.5377], ["Si", 0.9997, 0.8326, 0.5373], ["Si", 1.0, 0.3331, 0.5372], ["C", 0.1667, 0.5, 0.524], ["C", 0.3333, 0.8333, 0.524], ["C", 0.1667, 1.0, 0.524], ["C", 0.3333, 0.3333, 0.524], ["C", 0.5, 0.6667, 0.524], ["C", 0.5, 0.1667, 0.524], ["C", 0.6667, 0.5, 0.524], ["C", 0.8333, 0.8333, 0.524], ["C", 0.6667, 1.0, 0.524], ["C", 0.8333, 0.3333, 0.524], ["C", 0.0, 0.6667, 0.524], ["C", 0.0, 0.1667, 0.524], ["Si", 0.1667, 0.5, 0.4831], ["Si", 0.3333, 0.8333, 0.4831], ["Si", 0.1667, 1.0, 0.4831], ["Si", 0.3333, 0.3333, 0.4831], ["Si", 0.5, 0.6667, 0.4831], ["Si", 0.5, 0.1667, 0.4831], ["Si", 0.6667, 0.5, 0.4831], ["Si", 0.8333, 0.8333, 0.4831], ["Si", 0.6667, 1.0, 0.4831], ["Si", 0.8333, 0.3333, 0.4831], ["Si", 0.0, 0.6667, 0.4831], ["Si", 0.0, 0.1667, 0.4831], ["C", 0.1667, 0.6667, 0.4694], ["C", 0.3333, 0.0, 0.4694], ["C", 0.1667, 0.1667, 0.4694], ["C", 0.3333, 0.5, 0.4694], ["C", 0.5, 0.8333, 0.4694], ["C", 0.5, 0.3333, 0.4694], ["C", 0.6667, 0.6667, 0.4694], ["C", 0.8333, 0.0, 0.4694], ["C", 0.6667, 0.1667, 0.4694], ["C", 0.8333, 0.5, 0.4694], ["C", 0.0, 0.8333, 0.4694], ["C", 0.0, 0.3333, 0.4694], ["Si", 0.1667, 0.6667, 0.4287], ["Si", 0.3333, 0.0, 0.4287], ["Si", 0.1667, 0.1667, 0.4287], ["Si", 0.3333, 0.5, 0.4287], ["Si", 0.5, 0.8333, 0.4287], ["Si", 0.5, 0.3333, 0.4287], ["Si", 0.6667, 0.6667, 0.4287], ["Si", 0.8333, 0.0, 0.4287], ["Si", 0.6667, 0.1667, 0.4287], ["Si", 0.8333, 0.5, 0.4287], ["Si", 0.0, 0.8333, 0.4287], ["Si", 0.0, 0.3333, 0.4287], ["C", 1.0, 0.5, 0.4152], ["C", 0.1667, 0.8333, 0.4152], ["C", 0.0, 0.0, 0.4152], ["C", 0.1667, 0.3333, 0.4152], ["C", 0.3333, 0.6667, 0.4152], ["C", 0.3333, 0.1667, 0.4152], ["C", 0.5, 0.5, 0.4152], ["C", 0.6667, 0.8333, 0.4152], ["C", 0.5, 1.0, 0.4152], ["C", 0.6667, 0.3333, 0.4152], ["C", 0.8333, 0.6667, 0.4152], ["C", 0.8333, 0.1667, 0.4152], ["Si", 1.0, 0.5, 0.3743], ["Si", 0.1667, 0.8333, 0.3743], ["Si", 0.0, 0.0, 0.3743], ["Si", 0.1667, 0.3333, 0.3743], ["Si", 0.3333, 0.6667, 0.3743], ["Si", 0.3333, 0.1667, 0.3743], ["Si", 0.5, 0.5, 0.3743], ["Si", 0.6667, 0.8333, 0.3743], ["Si", 0.5, 1.0, 0.3743], ["Si", 0.6667, 0.3333, 0.3743], ["Si", 0.8333, 0.6667, 0.3743], ["Si", 0.8333, 0.1667, 0.3743], ["C", 0.1667, 0.6667, 0.3607], ["C", 0.3333, 0.0, 0.3607], ["C", 0.1667, 0.1667, 0.3607], ["C", 0.3333, 0.5, 0.3607], ["C", 0.5, 0.8333, 0.3607], ["C", 0.5, 0.3333, 0.3607], ["C", 0.6667, 0.6667, 0.3607], ["C", 0.8333, 0.0, 0.3607], ["C", 0.6667, 0.1667, 0.3607], ["C", 0.8333, 0.5, 0.3607], ["C", 0.0, 0.8333, 0.3607], ["C", 0.0, 0.3333, 0.3607], ["H", 0.1667, 0.6667, 0.3376], ["H", 0.3333, 0.0, 0.3376], ["H", 0.1667, 0.1667, 0.3376], ["H", 0.3333, 0.5, 0.3376], ["H", 0.5, 0.8333, 0.3376], ["H", 0.5, 0.3333, 0.3376], ["H", 0.6667, 0.6667, 0.3376], ["H", 0.8333, 0.0, 0.3376], ["H", 0.6667, 0.1667, 0.3376], ["H", 0.8333, 0.5, 0.3376], ["H", 0.0, 0.8333, 0.3376], ["H", 0.0, 0.3333, 0.3376], ["Si", 0.9961, 0.5027, 0.9996], ["Si", 0.1653, 0.8369, 0.9989], ["Si", 0.0012, 0.0053, 0.999], ["Si", 0.1695, 0.3414, 0.9992], ["Si", 0.3349, 0.6691, 0.9998], ["Si", 0.3366, 0.1722, 0.9992], ["Si", 0.503, 0.5019, 0.0005], ["Si", 0.6658, 0.8342, 0.0001], ["Si", 0.4996, 0.0016, 0.9998], ["Si", 0.6668, 0.332, 0.0006], ["Si", 0.8332, 0.6735, 0.9992], ["Si", 0.8347, 0.1686, 0.9988], ["C", 0.1659, 0.6688, 0.0125], ["C", 0.3324, 0.0028, 0.0132], ["C", 0.1682, 0.172, 0.0123], ["C", 0.3361, 0.5034, 0.0136], ["C", 0.5, 0.8351, 0.0134], ["C", 0.5016, 0.3353, 0.0138], ["C", 0.6674, 0.6691, 0.0139], ["C", 0.8336, 0.0019, 0.013], ["C", 0.6681, 0.1666, 0.0136], ["C", 0.832, 0.5043, 0.013], ["C", 0.0002, 0.8376, 0.013], ["C", 0.0002, 0.3372, 0.013], ["Si", 0.1666, 0.6671, 0.0539], ["Si", 0.333, 0.0005, 0.054], ["Si", 0.1669, 0.1674, 0.0538], ["Si", 0.3337, 0.5004, 0.0543], ["Si", 0.5, 0.8336, 0.0542], ["Si", 0.5, 0.3334, 0.0544], ["Si", 0.667, 0.6671, 0.0544], ["Si", 0.8335, 0.0005, 0.054], ["Si", 0.6669, 0.1663, 0.0542], ["Si", 0.8332, 0.5009, 0.0541], ["Si", 0.0001, 0.8341, 0.054], ["Si", 0.9999, 0.334, 0.054], ["C", 0.1667, 0.5, 0.0679], ["C", 0.3333, 0.8333, 0.0679], ["C", 0.1667, 1.0, 0.0679], ["C", 0.3333, 0.3333, 0.0679], ["C", 0.5, 0.6667, 0.0679], ["C", 0.5, 0.1667, 0.0679], ["C", 0.6667, 0.5, 0.0679], ["C", 0.8333, 0.8333, 0.0679], ["C", 0.6667, 1.0, 0.0679], ["C", 0.8333, 0.3333, 0.0679], ["C", 0.0, 0.6667, 0.0679], ["C", 0.0, 0.1667, 0.0679], ["Si", 0.1667, 0.5, 0.1088], ["Si", 0.3333, 0.8333, 0.1088], ["Si", 0.1667, 1.0, 0.1088], ["Si", 0.3333, 0.3333, 0.1088], ["Si", 0.5, 0.6667, 0.1088], ["Si", 0.5, 0.1667, 0.1088], ["Si", 0.6667, 0.5, 0.1088], ["Si", 0.8333, 0.8333, 0.1088], ["Si", 0.6667, 1.0, 0.1088], ["Si", 0.8333, 0.3333, 0.1088], ["Si", 0.0, 0.6667, 0.1088], ["Si", 0.0, 0.1667, 0.1088], ["C", 0.1667, 0.6667, 0.1224], ["C", 0.3333, 0.0, 0.1224], ["C", 0.1667, 0.1667, 0.1224], ["C", 0.3333, 0.5, 0.1224], ["C", 0.5, 0.8333, 0.1224], ["C", 0.5, 0.3333, 0.1224], ["C", 0.6667, 0.6667, 0.1224], ["C", 0.8333, 0.0, 0.1224], ["C", 0.6667, 0.1667, 0.1224], ["C", 0.8333, 0.5, 0.1224], ["C", 0.0, 0.8333, 0.1224], ["C", 0.0, 0.3333, 0.1224], ["Si", 0.1667, 0.6667, 0.1631], ["Si", 0.3333, 0.0, 0.1631], ["Si", 0.1667, 0.1667, 0.1631], ["Si", 0.3333, 0.5, 0.1631], ["Si", 0.5, 0.8333, 0.1631], ["Si", 0.5, 0.3333, 0.1631], ["Si", 0.6667, 0.6667, 0.1631], ["Si", 0.8333, 0.0, 0.1631], ["Si", 0.6667, 0.1667, 0.1631], ["Si", 0.8333, 0.5, 0.1631], ["Si", 0.0, 0.8333, 0.1631], ["Si", 0.0, 0.3333, 0.1631], ["C", 1.0, 0.5, 0.1766], ["C", 0.1667, 0.8333, 0.1766], ["C", 0.0, 0.0, 0.1766], ["C", 0.1667, 0.3333, 0.1766], ["C", 0.3333, 0.6667, 0.1766], ["C", 0.3333, 0.1667, 0.1766], ["C", 0.5, 0.5, 0.1766], ["C", 0.6667, 0.8333, 0.1766], ["C", 0.5, 1.0, 0.1766], ["C", 0.6667, 0.3333, 0.1766], ["C", 0.8333, 0.6667, 0.1766], ["C", 0.8333, 0.1667, 0.1766], ["Si", 1.0, 0.5, 0.2175], ["Si", 0.1667, 0.8333, 0.2175], ["Si", 0.0, 0.0, 0.2175], ["Si", 0.1667, 0.3333, 0.2175], ["Si", 0.3333, 0.6667, 0.2175], ["Si", 0.3333, 0.1667, 0.2175], ["Si", 0.5, 0.5, 0.2175], ["Si", 0.6667, 0.8333, 0.2175], ["Si", 0.5, 1.0, 0.2175], ["Si", 0.6667, 0.3333, 0.2175], ["Si", 0.8333, 0.6667, 0.2175], ["Si", 0.8333, 0.1667, 0.2175], ["C", 0.1667, 0.6667, 0.2311], ["C", 0.3333, 0.0, 0.2311], ["C", 0.1667, 0.1667, 0.2311], ["C", 0.3333, 0.5, 0.2311], ["C", 0.5, 0.8333, 0.2311], ["C", 0.5, 0.3333, 0.2311], ["C", 0.6667, 0.6667, 0.2311], ["C", 0.8333, 0.0, 0.2311], ["C", 0.6667, 0.1667, 0.2311], ["C", 0.8333, 0.5, 0.2311], ["C", 0.0, 0.8333, 0.2311], ["C", 0.0, 0.3333, 0.2311], ["H", 0.1667, 0.6667, 0.2542], ["H", 0.3333, 0.0, 0.2542], ["H", 0.1667, 0.1667, 0.2542], ["H", 0.3333, 0.5, 0.2542], ["H", 0.5, 0.8333, 0.2542], ["H", 0.5, 0.3333, 0.2542], ["H", 0.6667, 0.6667, 0.2542], ["H", 0.8333, 0.0, 0.2542], ["H", 0.6667, 0.1667, 0.2542], ["H", 0.8333, 0.5, 0.2542], ["H", 0.0, 0.8333, 0.2542], ["H", 0.0, 0.3333, 0.2542], ["O", 0.344, 0.6804, 0.6289], ["Sc", 0.6108, 0.6405, 0.8771], ["O", 0.8271, 0.182, 0.6263], ["Sc", 0.5097, 0.6848, 0.6555], ["O", 0.9498, 0.917, 0.7967], ["Sc", 0.3097, 0.835, 0.6565], ["O", 0.1924, 0.1439, 0.8307], ["O", 0.51, 0.5023, 0.6824], ["O", 0.8449, 0.1746, 0.9635], ["O", 0.3251, 0.6016, 0.9072], ["O", 0.8649, 0.6887, 0.6835], ["O", 0.3323, 0.1846, 0.6272], ["Sc", 0.0714, 0.0871, 0.7658], ["O", 0.7156, 0.6245, 0.7551], ["O", 0.1489, 0.8096, 0.6279], ["O", 0.9032, 0.0304, 0.9085], ["Sc", 0.2497, 0.3541, 0.8186], ["Sc", 0.6582, 0.1408, 0.6543], ["O", 0.117, 0.6672, 0.9127], ["O", 0.6927, 0.7964, 0.6855], ["O", 0.338, 0.6611, 0.9643], ["Sc", 0.069, 0.1241, 0.8665], ["O", 0.6076, 0.8144, 0.8567], ["O", 0.4498, 0.8072, 0.6798], ["O", 0.2907, 0.9839, 0.6879], ["Sc", 0.1293, 0.936, 0.8177], ["O", 0.1906, 0.222, 0.9036], ["O", 0.4248, 0.9441, 0.9035], ["Sc", 0.2848, 0.7514, 0.8866], ["O", 0.4306, 0.5253, 0.851], ["O", 0.8065, 0.7255, 0.8561], ["O", 0.5273, 0.1928, 0.6789], ["O", 0.6557, 0.3215, 0.6288], ["Sc", 0.0621, 0.8427, 0.7041], ["Sc", 0.9851, 0.32, 0.6568], ["Sc", 0.1489, 0.1441, 0.6523], ["O", 0.3509, 0.1797, 0.9636], ["O", 0.5115, 0.5032, 0.9649], ["O", 0.838, 0.667, 0.6272], ["Sc", 0.8072, 0.2971, 0.9339], ["O", 0.6773, 0.1305, 0.9019], ["B", 0.3807, 0.1268, 0.6841], ["Sc", 0.9366, 0.6349, 0.9322], ["O", 0.4891, 0.9967, 0.9648], ["O", 0.0052, 0.3471, 0.9184], ["O", 0.0017, 0.4855, 0.6267], ["O", 0.4995, 0.5093, 0.6269], ["Sc", 0.9262, 0.7498, 0.7657], ["O", 0.0517, 0.9032, 0.8619], ["Sc", 0.5538, 0.3711, 0.9357], ["Sc", 0.4943, 0.6508, 0.9388], ["Sc", 0.9246, 0.0807, 0.7041], ["O", 0.928, 0.4381, 0.6819], ["O", 0.9959, 0.0127, 0.9634], ["Sc", 0.7821, 0.8677, 0.8265], ["O", 0.0969, 0.2527, 0.6839], ["O", 0.2391, 0.0523, 0.7802], ["O", 0.1622, 0.8419, 0.9634], ["B", 0.0264, 0.3029, 0.7624], ["O", 0.3092, 0.5665, 0.7973], ["O", 0.6096, 0.7632, 0.8003], ["O", 0.1423, 0.3091, 0.6279], ["O", 0.6679, 0.3229, 0.9656], ["Sc", 0.3052, 0.3842, 0.7061], ["O", 0.9089, 0.7699, 0.9038], ["O", 0.0094, 0.977, 0.6795], ["O", 0.0847, 0.2729, 0.7864], ["O", 0.0674, 0.7381, 0.7956], ["O", 0.9923, 0.9928, 0.6256], ["Sc", 0.1551, 0.5285, 0.9378], ["O", 0.3269, 0.2225, 0.6813], ["Sc", 0.1653, 0.6266, 0.781], ["O", 0.9647, 0.1871, 0.743], ["O", 0.4922, 0.9952, 0.6288], ["Sc", 0.0458, 0.1931, 0.9352], ["Sc", 0.5276, 0.5906, 0.7748], ["O", 0.0367, 0.4342, 0.7569], ["Sc", 0.2948, 0.4188, 0.8863], ["O", 0.9852, 0.5067, 0.9636], ["B", 0.9266, 0.7987, 0.8744], ["Sc", 0.504, 0.3532, 0.6517], ["Sc", 0.6771, 0.6391, 0.71], ["Sc", 0.3942, 0.2306, 0.7663], ["O", 0.1326, 0.7125, 0.6824], ["O", 0.4873, 0.1787, 0.9147], ["O", 0.4366, 0.3881, 0.7918], ["Sc", 0.3377, 0.0037, 0.9436], ["O", 0.6503, 0.7844, 0.9101], ["O", 0.172, 0.3581, 0.9639], ["O", 0.2354, 0.5264, 0.7024], ["O", 0.9795, 0.9262, 0.7364], ["O", 0.4754, 0.5917, 0.733], ["Sc", 0.4343, 0.6992, 0.8298], ["B", 0.5337, 0.0881, 0.9052], ["Sc", 0.7275, 0.9805, 0.8852], ["O", 0.2659, 0.2493, 0.74], ["O", 0.1466, 0.3371, 0.8552], ["Sc", 0.3917, 0.7109, 0.7183], ["O", 0.766, 0.4549, 0.9189], ["O", 0.6607, 0.8197, 0.9647], ["Sc", 0.9619, 0.6073, 0.6553], ["O", 0.2642, 0.7223, 0.7461], ["O", 0.8076, 0.1348, 0.6798], ["O", 0.8633, 0.043, 0.8508], ["O", 0.2992, 0.7575, 0.8449], ["Sc", 0.0612, 0.5479, 0.7153], ["O", 0.4996, 0.4901, 0.9081], ["Sc", 0.8432, 0.829, 0.6541], ["O", 0.6708, 0.8206, 0.6277], ["O", 0.9975, 0.6792, 0.734], ["O", 0.8387, 0.6932, 0.9635], ["Sc", 0.832, 0.8609, 0.9369]]}, "structure_after_r2scan": {"lattice_angstrom": [[9.228, 5.328, 0.0], [-9.228, 5.328, 0.0], [0.0, 0.0, 46.305]], "sites_fractional": [["Si", 0.0014, 0.4958, 0.5913], ["Si", 0.1613, 0.8274, 0.5927], ["Si", 0.9979, 0.9971, 0.5905], ["Si", 0.1624, 0.328, 0.5922], ["Si", 0.3332, 0.6662, 0.5931], ["Si", 0.3326, 0.1669, 0.5916], ["Si", 0.4989, 0.5005, 0.5915], ["Si", 0.6673, 0.8311, 0.592], ["Si", 0.4976, 0.9971, 0.5927], ["Si", 0.6661, 0.3307, 0.5927], ["Si", 0.8329, 0.6643, 0.5918], ["Si", 0.8319, 0.1674, 0.5911], ["C", 0.1669, 0.6648, 0.5786], ["C", 0.3306, 0.9973, 0.5796], ["C", 0.1658, 0.1645, 0.578], ["C", 0.3303, 0.4978, 0.5793], ["C", 0.5001, 0.8321, 0.5791], ["C", 0.5007, 0.3334, 0.5787], ["C", 0.6666, 0.6652, 0.5782], ["C", 0.8315, 0.9993, 0.5784], ["C", 0.6633, 0.1641, 0.5786], ["C", 0.8331, 0.4971, 0.579], ["C", 0.9983, 0.8306, 0.578], ["C", 0.9994, 0.3305, 0.5776], ["Si", 0.167, 0.6663, 0.5377], ["Si", 0.3326, 0.9992, 0.538], ["Si", 0.1666, 0.1664, 0.5374], ["Si", 0.3323, 0.4996, 0.5379], ["Si", 0.5001, 0.8332, 0.5379], ["Si", 0.5004, 0.3335, 0.5377], ["Si", 0.6668, 0.6665, 0.5375], ["Si", 0.8326, 0.9998, 0.5375], ["Si", 0.6657, 0.1661, 0.5376], ["Si", 0.833, 0.4993, 0.5378], ["Si", 0.9999, 0.8326, 0.5374], ["Si", 0.0002, 0.3329, 0.5372], ["C", 0.1667, 0.5, 0.524], ["C", 0.3333, 0.8333, 0.524], ["C", 0.1667, 1.0, 0.524], ["C", 0.3333, 0.3333, 0.524], ["C", 0.5, 0.6667, 0.524], ["C", 0.5, 0.1667, 0.524], ["C", 0.6667, 0.5, 0.524], ["C", 0.8333, 0.8333, 0.524], ["C", 0.6667, 1.0, 0.524], ["C", 0.8333, 0.3333, 0.524], ["C", 0.0, 0.6667, 0.524], ["C", 0.0, 0.1667, 0.524], ["Si", 0.1667, 0.5, 0.4831], ["Si", 0.3333, 0.8333, 0.4831], ["Si", 0.1667, 1.0, 0.4831], ["Si", 0.3333, 0.3333, 0.4831], ["Si", 0.5, 0.6667, 0.4831], ["Si", 0.5, 0.1667, 0.4831], ["Si", 0.6667, 0.5, 0.4831], ["Si", 0.8333, 0.8333, 0.4831], ["Si", 0.6667, 1.0, 0.4831], ["Si", 0.8333, 0.3333, 0.4831], ["Si", 0.0, 0.6667, 0.4831], ["Si", 0.0, 0.1667, 0.4831], ["C", 0.1667, 0.6667, 0.4694], ["C", 0.3333, 0.0, 0.4694], ["C", 0.1667, 0.1667, 0.4694], ["C", 0.3333, 0.5, 0.4694], ["C", 0.5, 0.8333, 0.4694], ["C", 0.5, 0.3333, 0.4694], ["C", 0.6667, 0.6667, 0.4694], ["C", 0.8333, 0.0, 0.4694], ["C", 0.6667, 0.1667, 0.4694], ["C", 0.8333, 0.5, 0.4694], ["C", 0.0, 0.8333, 0.4694], ["C", 0.0, 0.3333, 0.4694], ["Si", 0.1667, 0.6667, 0.4287], ["Si", 0.3333, 0.0, 0.4287], ["Si", 0.1667, 0.1667, 0.4287], ["Si", 0.3333, 0.5, 0.4287], ["Si", 0.5, 0.8333, 0.4287], ["Si", 0.5, 0.3333, 0.4287], ["Si", 0.6667, 0.6667, 0.4287], ["Si", 0.8333, 0.0, 0.4287], ["Si", 0.6667, 0.1667, 0.4287], ["Si", 0.8333, 0.5, 0.4287], ["Si", 0.0, 0.8333, 0.4287], ["Si", 0.0, 0.3333, 0.4287], ["C", 1.0, 0.5, 0.4152], ["C", 0.1667, 0.8333, 0.4152], ["C", 0.0, 0.0, 0.4152], ["C", 0.1667, 0.3333, 0.4152], ["C", 0.3333, 0.6667, 0.4152], ["C", 0.3333, 0.1667, 0.4152], ["C", 0.5, 0.5, 0.4152], ["C", 0.6667, 0.8333, 0.4152], ["C", 0.5, 1.0, 0.4152], ["C", 0.6667, 0.3333, 0.4152], ["C", 0.8333, 0.6667, 0.4152], ["C", 0.8333, 0.1667, 0.4152], ["Si", 1.0, 0.5, 0.3743], ["Si", 0.1667, 0.8333, 0.3743], ["Si", 0.0, 0.0, 0.3743], ["Si", 0.1667, 0.3333, 0.3743], ["Si", 0.3333, 0.6667, 0.3743], ["Si", 0.3333, 0.1667, 0.3743], ["Si", 0.5, 0.5, 0.3743], ["Si", 0.6667, 0.8333, 0.3743], ["Si", 0.5, 1.0, 0.3743], ["Si", 0.6667, 0.3333, 0.3743], ["Si", 0.8333, 0.6667, 0.3743], ["Si", 0.8333, 0.1667, 0.3743], ["C", 0.1667, 0.6667, 0.3607], ["C", 0.3333, 0.0, 0.3607], ["C", 0.1667, 0.1667, 0.3607], ["C", 0.3333, 0.5, 0.3607], ["C", 0.5, 0.8333, 0.3607], ["C", 0.5, 0.3333, 0.3607], ["C", 0.6667, 0.6667, 0.3607], ["C", 0.8333, 0.0, 0.3607], ["C", 0.6667, 0.1667, 0.3607], ["C", 0.8333, 0.5, 0.3607], ["C", 0.0, 0.8333, 0.3607], ["C", 0.0, 0.3333, 0.3607], ["H", 0.1667, 0.6667, 0.3376], ["H", 0.3333, 0.0, 0.3376], ["H", 0.1667, 0.1667, 0.3376], ["H", 0.3333, 0.5, 0.3376], ["H", 0.5, 0.8333, 0.3376], ["H", 0.5, 0.3333, 0.3376], ["H", 0.6667, 0.6667, 0.3376], ["H", 0.8333, 0.0, 0.3376], ["H", 0.6667, 0.1667, 0.3376], ["H", 0.8333, 0.5, 0.3376], ["H", 0.0, 0.8333, 0.3376], ["H", 0.0, 0.3333, 0.3376], ["Si", 0.9964, 0.5015, 0.9999], ["Si", 0.1656, 0.8351, 0.999], ["Si", 0.001, 0.0035, 0.9995], ["Si", 0.1691, 0.3397, 0.9997], ["Si", 0.3352, 0.6677, 1.0], ["Si", 0.3366, 0.1706, 0.9993], ["Si", 0.5026, 0.5005, 0.0008], ["Si", 0.666, 0.8328, 0.0004], ["Si", 0.5001, 0.0006, 0.9999], ["Si", 0.667, 0.3309, 0.0009], ["Si", 0.8335, 0.6718, 0.9994], ["Si", 0.8345, 0.1671, 0.9992], ["C", 0.1665, 0.6676, 0.0125], ["C", 0.3327, 0.0014, 0.0132], ["C", 0.1684, 0.1706, 0.0123], ["C", 0.3359, 0.5021, 0.0137], ["C", 0.5003, 0.8341, 0.0134], ["C", 0.5016, 0.3342, 0.0138], ["C", 0.6675, 0.6678, 0.0139], ["C", 0.8335, 0.0006, 0.0131], ["C", 0.6681, 0.1655, 0.0137], ["C", 0.8322, 0.5031, 0.0131], ["C", 0.0006, 0.8363, 0.0131], ["C", 0.0001, 0.336, 0.0131], ["Si", 0.1667, 0.6668, 0.0539], ["Si", 0.3329, 0.0002, 0.054], ["Si", 0.167, 0.1672, 0.0538], ["Si", 0.3337, 0.5002, 0.0544], ["Si", 0.5, 0.8334, 0.0542], ["Si", 0.5, 0.3332, 0.0544], ["Si", 0.667, 0.6667, 0.0544], ["Si", 0.8331, 0.0, 0.0541], ["Si", 0.6669, 0.166, 0.0543], ["Si", 0.8331, 0.5008, 0.0541], ["Si", 0.0001, 0.8339, 0.054], ["Si", 0.9998, 0.3338, 0.054], ["C", 0.1667, 0.5, 0.0679], ["C", 0.3333, 0.8333, 0.0679], ["C", 0.1667, 1.0, 0.0679], ["C", 0.3333, 0.3333, 0.0679], ["C", 0.5, 0.6667, 0.0679], ["C", 0.5, 0.1667, 0.0679], ["C", 0.6667, 0.5, 0.0679], ["C", 0.8333, 0.8333, 0.0679], ["C", 0.6667, 1.0, 0.0679], ["C", 0.8333, 0.3333, 0.0679], ["C", 0.0, 0.6667, 0.0679], ["C", 0.0, 0.1667, 0.0679], ["Si", 0.1667, 0.5, 0.1088], ["Si", 0.3333, 0.8333, 0.1088], ["Si", 0.1667, 1.0, 0.1088], ["Si", 0.3333, 0.3333, 0.1088], ["Si", 0.5, 0.6667, 0.1088], ["Si", 0.5, 0.1667, 0.1088], ["Si", 0.6667, 0.5, 0.1088], ["Si", 0.8333, 0.8333, 0.1088], ["Si", 0.6667, 1.0, 0.1088], ["Si", 0.8333, 0.3333, 0.1088], ["Si", 0.0, 0.6667, 0.1088], ["Si", 0.0, 0.1667, 0.1088], ["C", 0.1667, 0.6667, 0.1224], ["C", 0.3333, 0.0, 0.1224], ["C", 0.1667, 0.1667, 0.1224], ["C", 0.3333, 0.5, 0.1224], ["C", 0.5, 0.8333, 0.1224], ["C", 0.5, 0.3333, 0.1224], ["C", 0.6667, 0.6667, 0.1224], ["C", 0.8333, 0.0, 0.1224], ["C", 0.6667, 0.1667, 0.1224], ["C", 0.8333, 0.5, 0.1224], ["C", 0.0, 0.8333, 0.1224], ["C", 0.0, 0.3333, 0.1224], ["Si", 0.1667, 0.6667, 0.1631], ["Si", 0.3333, 0.0, 0.1631], ["Si", 0.1667, 0.1667, 0.1631], ["Si", 0.3333, 0.5, 0.1631], ["Si", 0.5, 0.8333, 0.1631], ["Si", 0.5, 0.3333, 0.1631], ["Si", 0.6667, 0.6667, 0.1631], ["Si", 0.8333, 0.0, 0.1631], ["Si", 0.6667, 0.1667, 0.1631], ["Si", 0.8333, 0.5, 0.1631], ["Si", 0.0, 0.8333, 0.1631], ["Si", 0.0, 0.3333, 0.1631], ["C", 1.0, 0.5, 0.1766], ["C", 0.1667, 0.8333, 0.1766], ["C", 0.0, 0.0, 0.1766], ["C", 0.1667, 0.3333, 0.1766], ["C", 0.3333, 0.6667, 0.1766], ["C", 0.3333, 0.1667, 0.1766], ["C", 0.5, 0.5, 0.1766], ["C", 0.6667, 0.8333, 0.1766], ["C", 0.5, 1.0, 0.1766], ["C", 0.6667, 0.3333, 0.1766], ["C", 0.8333, 0.6667, 0.1766], ["C", 0.8333, 0.1667, 0.1766], ["Si", 1.0, 0.5, 0.2175], ["Si", 0.1667, 0.8333, 0.2175], ["Si", 0.0, 0.0, 0.2175], ["Si", 0.1667, 0.3333, 0.2175], ["Si", 0.3333, 0.6667, 0.2175], ["Si", 0.3333, 0.1667, 0.2175], ["Si", 0.5, 0.5, 0.2175], ["Si", 0.6667, 0.8333, 0.2175], ["Si", 0.5, 1.0, 0.2175], ["Si", 0.6667, 0.3333, 0.2175], ["Si", 0.8333, 0.6667, 0.2175], ["Si", 0.8333, 0.1667, 0.2175], ["C", 0.1667, 0.6667, 0.2311], ["C", 0.3333, 0.0, 0.2311], ["C", 0.1667, 0.1667, 0.2311], ["C", 0.3333, 0.5, 0.2311], ["C", 0.5, 0.8333, 0.2311], ["C", 0.5, 0.3333, 0.2311], ["C", 0.6667, 0.6667, 0.2311], ["C", 0.8333, 0.0, 0.2311], ["C", 0.6667, 0.1667, 0.2311], ["C", 0.8333, 0.5, 0.2311], ["C", 0.0, 0.8333, 0.2311], ["C", 0.0, 0.3333, 0.2311], ["H", 0.1667, 0.6667, 0.2542], ["H", 0.3333, 0.0, 0.2542], ["H", 0.1667, 0.1667, 0.2542], ["H", 0.3333, 0.5, 0.2542], ["H", 0.5, 0.8333, 0.2542], ["H", 0.5, 0.3333, 0.2542], ["H", 0.6667, 0.6667, 0.2542], ["H", 0.8333, 0.0, 0.2542], ["H", 0.6667, 0.1667, 0.2542], ["H", 0.8333, 0.5, 0.2542], ["H", 0.0, 0.8333, 0.2542], ["H", 0.0, 0.3333, 0.2542], ["O", 0.346, 0.6793, 0.6288], ["Sc", 0.6261, 0.6407, 0.8779], ["O", 0.8288, 0.1811, 0.6264], ["Sc", 0.513, 0.6826, 0.655], ["O", 0.9659, 0.9172, 0.7971], ["Sc", 0.3134, 0.8319, 0.6558], ["O", 0.2082, 0.1422, 0.8321], ["O", 0.5158, 0.4973, 0.6828], ["O", 0.8438, 0.1711, 0.9638], ["O", 0.3254, 0.5962, 0.9075], ["O", 0.8725, 0.6901, 0.684], ["O", 0.3345, 0.1829, 0.6272], ["Sc", 0.0879, 0.0865, 0.7662], ["O", 0.7278, 0.6251, 0.7544], ["O", 0.1505, 0.8091, 0.628], ["O", 0.9083, 0.0267, 0.9089], ["Sc", 0.2671, 0.3521, 0.8191], ["Sc", 0.6617, 0.1395, 0.6544], ["O", 0.1136, 0.6579, 0.9122], ["O", 0.6932, 0.7902, 0.6855], ["O", 0.3381, 0.6584, 0.9643], ["Sc", 0.0812, 0.1238, 0.8673], ["O", 0.6219, 0.8131, 0.8566], ["O", 0.454, 0.8055, 0.6794], ["O", 0.2951, 0.9817, 0.6875], ["Sc", 0.1428, 0.9341, 0.8184], ["O", 0.1968, 0.2236, 0.9045], ["O", 0.4188, 0.9383, 0.9036], ["Sc", 0.2832, 0.7432, 0.8868], ["O", 0.4449, 0.5237, 0.8513], ["O", 0.818, 0.7225, 0.8548], ["O", 0.5318, 0.1913, 0.6794], ["O", 0.6587, 0.3215, 0.6288], ["Sc", 0.0707, 0.8423, 0.704], ["Sc", 0.9896, 0.3196, 0.6559], ["Sc", 0.1525, 0.1435, 0.6522], ["O", 0.3513, 0.1772, 0.9637], ["O", 0.5097, 0.5007, 0.9651], ["O", 0.8393, 0.6669, 0.6274], ["Sc", 0.8031, 0.2891, 0.9343], ["O", 0.6741, 0.1202, 0.902], ["B", 0.3849, 0.125, 0.6841], ["Sc", 0.9357, 0.6287, 0.9324], ["O", 0.4906, 0.9963, 0.9648], ["O", 0.0018, 0.3404, 0.9188], ["O", 0.0048, 0.4857, 0.6266], ["O", 0.5002, 0.5067, 0.6271], ["Sc", 0.9397, 0.7481, 0.7658], ["O", 0.0625, 0.8991, 0.8627], ["Sc", 0.5525, 0.3661, 0.9366], ["Sc", 0.4967, 0.6511, 0.9394], ["Sc", 0.936, 0.0876, 0.7041], ["O", 0.9322, 0.4367, 0.6816], ["O", 0.9959, 0.0099, 0.9637], ["Sc", 0.7954, 0.8674, 0.8265], ["O", 0.1038, 0.2559, 0.6836], ["O", 0.2543, 0.0549, 0.7814], ["O", 0.1632, 0.839, 0.9635], ["B", 0.0465, 0.3058, 0.7627], ["O", 0.3272, 0.5642, 0.7972], ["O", 0.6231, 0.7615, 0.8004], ["O", 0.1451, 0.3084, 0.6277], ["O", 0.6679, 0.3207, 0.9659], ["Sc", 0.316, 0.3847, 0.7068], ["O", 0.9053, 0.7626, 0.9032], ["O", 0.0138, 0.9778, 0.6799], ["O", 0.1038, 0.2735, 0.7865], ["O", 0.0839, 0.7394, 0.7954], ["O", 0.9946, 0.9933, 0.6258], ["Sc", 0.1537, 0.522, 0.9384], ["O", 0.3305, 0.2199, 0.6813], ["Sc", 0.1858, 0.6306, 0.7813], ["O", 0.9807, 0.1894, 0.7434], ["O", 0.4952, 0.9956, 0.6289], ["Sc", 0.0464, 0.1904, 0.936], ["Sc", 0.5368, 0.5877, 0.775], ["O", 0.0559, 0.4372, 0.7575], ["Sc", 0.3072, 0.4187, 0.8868], ["O", 0.9859, 0.5051, 0.9637], ["B", 0.9343, 0.7939, 0.8741], ["Sc", 0.5064, 0.3505, 0.6515], ["Sc", 0.6839, 0.6354, 0.7098], ["Sc", 0.4114, 0.2279, 0.7665], ["O", 0.1378, 0.7083, 0.6821], ["O", 0.4889, 0.1749, 0.9149], ["O", 0.4534, 0.385, 0.7918], ["Sc", 0.3377, 0.0009, 0.9439], ["O", 0.6532, 0.7839, 0.9101], ["O", 0.1706, 0.3555, 0.9642], ["O", 0.2452, 0.5273, 0.7034], ["O", 0.9965, 0.9248, 0.7372], ["O", 0.4841, 0.5882, 0.733], ["Sc", 0.4485, 0.6961, 0.8303], ["B", 0.5311, 0.0808, 0.9053], ["Sc", 0.736, 0.9793, 0.8853], ["O", 0.2838, 0.248, 0.7401], ["O", 0.16, 0.3357, 0.8551], ["Sc", 0.4046, 0.7124, 0.7185], ["O", 0.7648, 0.4492, 0.919], ["O", 0.6621, 0.818, 0.9648], ["Sc", 0.9656, 0.6074, 0.655], ["O", 0.2931, 0.7358, 0.7481], ["O", 0.813, 0.1341, 0.6801], ["O", 0.8762, 0.042, 0.8511], ["O", 0.3082, 0.7486, 0.8451], ["Sc", 0.0676, 0.5441, 0.7144], ["O", 0.5081, 0.4913, 0.9084], ["Sc", 0.8468, 0.8296, 0.6543], ["O", 0.6732, 0.8215, 0.6278], ["O", 0.0143, 0.6791, 0.7341], ["O", 0.8386, 0.6896, 0.9635], ["Sc", 0.834, 0.8572, 0.9378]]}, "definitions": "The barrier for holes is the channel's valence edge less the insulator's, and that for electrons is the insulator's conduction edge less the channel's. By our own rule, the glass's valence edge passes over one filled level for every 20 anions, which in oxides usually puts it 0.2 to 0.7 eV under the highest, and with nitrogen can put it further. Its conduction edge passes over up to as many empty levels that are spread over fewer than ten atoms.", "run_times": ["r²SCAN and HSE06 on the channel's crystal (8 atoms): 8 s on 16 vCPUs (Intel Xeon).", "melt, quench and vibrations of the glass with PET-MAD, 6 runs (105 atoms): 1,580 to 1,895 s each on 4 vCPUs (AMD EPYC).", "r²SCAN relaxation of the glass in the DFT code, 6 runs (105 atoms): 182 to 604 s each on 16 vCPUs (AMD EPYC, Intel Xeon).", "levels of the glass in the DFT code, once with HSE06 and twice with dielectric-dependent PBE0, 6 runs (105 atoms): 257 to 541 s each on 16 vCPUs (AMD EPYC, Intel Xeon).", "melt and quench of the insulator on the channel with PET-MAD, 10 runs (280 atoms): 697 to 3,211 s each on 16 vCPUs (AMD EPYC, Intel Xeon).", "r²SCAN relaxation of the stack in the DFT code, 10 runs (376 atoms): 186 to 417 s each on 16 vCPUs (Intel Xeon)."]}